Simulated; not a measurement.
{"formula": "BiCrTe2", "space_group": "R-3m", "property": "relaxed structure and formation energy", "method": {"name": "r²SCAN+rVV10", "program": "our DFT code"}, "notes": ["A learned potential took the relaxation's first steps, and DFT finished it. No distortion of lower symmetry was looked for, except any that an order of spins or orbitals brings, so the crystal may be unstable against one.", "The values with spin–orbit coupling rest on a further run, with no atom moved and the spins started along c. All the others leave it out. In our tests on six compounds, our DFT code and VASP differed by 0.01 eV per atom on average in the coupling's effect on the formation energy.", "The hull is built from a list of measured and predicted phases of these elements, in the same method. Most of those were relaxed by a learned potential and then loosely by DFT, which in a few left the potential's cell as it was.", "In our tests the cohesive energies of 22 transition metals missed by 0.4 eV per atom on average, and a compound carries its elements' errors in proportion.", "Without spin–orbit coupling, which lowers free atoms of Tl, Pb, Bi and Po, the cohesive energy is too high.", "The states at the Fermi level are averaged over about 0.1 eV.", "Our list of phases has no other structure of this formula, so none was compared.", "r²SCAN+rVV10 can give a metal moments that are too large, or that the real one lacks, and can choose the wrong order."], "caution": "Some of these results are doubtful; see the notes after them.", "structure": {"cell": {"a": 3.83, "c": 27.826}, "sites": [["Bi", "3a", 0, 0, 0], ["Cr", "3b", 0, 0, 0.5], ["Te", "6c", 0, 0, 0.1114]], "relaxed_in": "r²SCAN+rVV10", "before_relaxation": {"source": "a calculated one from the Alexandria database", "space_group": "R-3m", "cell": {"a": 3.847, "c": 28.047}, "sites": [["Bi", "3a", 0, 0, 0], ["Cr", "3b", 0, 0, 0.5], ["Te", "6c", 0, 0, 0.112]]}}, "values": {"formation_energy_eV_per_atom": -0.238, "energy_above_hull_meV_per_atom": 106, "cohesive_energy_eV_per_atom": 3.06, "band_gap_eV": 0.0, "states_at_fermi_level_per_eV_per_atom": 0.28, "unenhanced_sommerfeld_coefficient_mJ_per_K2_per_mol_of_atoms": 0.66, "density_g_per_cm3": 7.28, "volume_Å3_per_atom": 29.45, "magnetic_order": "antiferromagnetic", "kind_of_order_is_decided_in_this_method": false, "net_moment_μB_per_formula_unit": 0.0, "formation_energy_with_spin_orbit_eV_per_atom": -0.25, "band_gap_with_spin_orbit_eV": 0.0, "states_at_fermi_level_with_spin_orbit_per_eV_per_atom": 0.29, "dimensions_of_bonding": 3, "is_polar": false, "nearest_neighbours_Å": {"Cr–Te": 2.69, "Bi–Te": 3.1}, "neighbours": {"Bi": "2 Te at 3.10 Å (180° apart)", "Cr": "6 Te at 2.69 Å [CrTe₆ octahedron]", "Te": "3 Cr at 2.69 Å and 1 Bi at 3.10 Å"}, "shortest_distances_of_other_pairs_Å": {"Bi–Bi": 3.83, "Cr–Cr": 3.83}, "lowest_mixture_of_other_formulas": [{"formula": "Cr3Te4", "space_group": "C2/m", "share_of_atoms": 0.583, "formation_energy_eV_per_atom": -0.456, "structure_is_from": "the Materials Project"}, {"formula": "Bi4Te3", "space_group": "R-3m", "share_of_atoms": 0.389, "formation_energy_eV_per_atom": -0.202, "structure_is_from": "the Materials Project"}, {"formula": "Bi", "share_of_atoms": 0.028}], "energy_above_that_mixture_meV_per_atom": 106}, "notes_on_the_results": {"notes": ["Through its 6 Te, Cr shares edges with 6 Cr. That count leaves out Bi.", "The formation energy is relative to rhombohedral Bi, antiferromagnetic bcc Cr and trigonal Te.", "The magnetic order is undecided, since the lowest states are too close to rank with confidence."], "on_the_method": {"known_error": "On compounds with a large volume per atom in our tests, it missed measured formation enthalpies by 0.06 eV per atom and volumes by 1.7% on average. Its competing phases and elements may have used any of our builds. Put on one zero, their energies agreed within 0.13 meV per atom in nine of ten, but about one magnetic run in fifty ended in another state."}}, "run_times": {"relaxation_and_ground_state": ["The learned potential PET-OMat, first guess at the structure, which DFT may not use (4 atoms): 14 s on 4 vCPUs (AMD EPYC).", "Our DFT code, r²SCAN+rVV10 single point, 9 runs (spin-polarised): from 8 s (4 atoms, 200 k-points, light settings) to 26 s (4 atoms, 1,024 k-points, light settings) on 4 vCPUs (Intel Xeon), summing to 2.1 min.", "Our DFT code, r²SCAN+rVV10 single point, 10 runs (spin-polarised): from 9 s (8 atoms, 216 k-points, light settings) to 3.1 min (16 atoms, 800 k-points) on 16 vCPUs (Intel Xeon), summing to 6.9 min.", "Our DFT code, r²SCAN+rVV10 relaxation, 4 runs (spin-polarised): from 15 s (4 atoms, 432 k-points, 5 steps) to 35 s (4 atoms, 3,200 k-points, 5 steps) on 16 vCPUs (Intel Xeon), summing to 1.9 min.", "Our DFT code, r²SCAN+rVV10 single point with band energies (16 atoms, 800 k-points, bands at 83 k-points, spin-polarised): 92 s on 16 vCPUs (Intel Xeon).", "Our DFT code, r²SCAN+rVV10 single point with density of states (16 atoms, 64 k-points, 512-point k-mesh for the density of states, spin-polarised): 31 s on 16 vCPUs (Intel Xeon).", "Our DFT code, r²SCAN+rVV10+SOC single point with density of states (16 atoms, 64 k-points, 512-point k-mesh for the density of states): 2.8 min on 16 vCPUs (Intel Xeon).", "Together these used 3.8 vCPU-hours."]}}